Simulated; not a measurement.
{"formula": "Ba2Cu2F7", "space_group": "P-1", "property": "Bader charges", "method": {"name": "r²SCAN+U (U = 3 eV on Cu), with Bader's analysis of the density", "program": "our DFT code", "known_error": "In our tests on over 100 crystals, our DFT code's and VASP's mean charges of an element differed by 0.01 e in the median, and by about 0.3 e at most, in perchlorates, where our DFT code's match a calculation with all the electrons."}, "notes": ["Sites are numbered by element in the order of the structure's list, and are given only where an element's atoms differ by 0.05 e or more.", "A Bader charge is not an oxidation state: in a salt it's usually smaller, and in an alloy it also counts how the atoms share the space.", "Our own script averages the atoms' charges, and gives any maximum of the density on a bond between two like atoms of a non-metal or metalloid to those atoms.", "The remaining notes are on the crystal's structure and ground state.", "In our tests on five chlorides and bromides, the gap in r²SCAN with a U was up to 1.5 eV too narrow. We have tested no fluoride, whose gap may be several eV too narrow.", "r²SCAN+U can choose the wrong magnetic order, or give one to a crystal that really has none."], "caution": "The crystal's structure or ground state is in some doubt; see the notes after the results.", "structure": {"cell": {"a": 5.041, "b": 6.134, "c": 6.679, "alpha": 66.56, "beta": 82.41, "gamma": 82.71}, "sites": [["Ba", "2i", 0.25, 0.6139, 0.2327], ["Cu", "2i", 0.2272, 0.9975, 0.6469], ["F", "1a", 0, 0, 0], ["F", "2i", 0.0542, 0.7777, 0.5577], ["F", "2i", 0.3248, 0.3006, 0.6439], ["F", "2i", 0.4809, 0.7547, 0.828]], "relaxed_in": "r²SCAN+U (U = 3 eV on Cu)", "starting_structure": "a calculated one from the Alexandria database"}, "values": {"mean_charges_e": {"Ba": 1.73, "Cu": 1.08, "F": -0.8}, "charges_of_unlike_sites_e": {"F1": -0.84, "F2": -0.78, "F3": -0.8, "F4": -0.8}, "mean_basin_volumes_Å3": {"Ba": 24.6, "Cu": 12.2, "F": 15.6}}, "ground_state": {"method": "r²SCAN+U", "program": "our DFT code", "energy_above_hull_meV_per_atom": 147, "magnetic_order": "ferromagnetic", "kind_of_order_is_decided_in_this_method": false}, "notes_on_the_results": {"notes": ["The basins leave out 2% of the cell, where the density is under 0.001 electrons per bohr³.", "The remaining notes are on the crystal's structure and ground state.", "The lowest calculated mixture of competing phases rests on the fitted energy of Cu, with which that metal's compounds are usually off by 0.1 eV for each of its atoms, and seldom by over 0.3. Alloys and other metal-rich compounds of Cu are left out in r²SCAN+U, and one of them might lower the mixture.", "The magnetic order is undecided, since the lowest states are too close to rank with confidence."]}, "run_times": {"this_property": ["Our DFT code, r²SCAN+U single point with Bader charges (11 atoms, 240 k-points, spin-polarised): 39 s on 16 vCPUs (AMD EPYC)."]}}